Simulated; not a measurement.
{"formula": "BaGe2P2", "space_group": "P4_2mc", "property": "point defect", "of": {"defect": "Ba vacancy", "site": ["Ba", "2a", 0, 0, 0]}, "method": {"name": "r²SCAN supercell at one k-point, searched from several starting structures in PBEsol, corrected for its size, and set against HSE06's band edges", "program": "VASP 6.6.1, with our DFT code for the band edges and the permittivity, and pydefect 0.10.1 for the correction", "known_error": "This sort of defect wasn't checked systematically, but donors' levels deeper than 0.1 eV were 0.4 eV from measured ones on average, and anion vacancies' 0.6 eV; formation energies were 0.5 eV off for Schottky and Frenkel pairs, nearly all in halides, and a like calculation of neutral oxygen vacancies was 0.8 eV off."}, "notes": ["At the higher charges, the vacancy's holes can bond the anions around it in many ways. So further starting structures brought those anions together, or moved one towards the empty site. The most promising new structures, if any, were also relaxed in r²SCAN, and count where it finds them clearly lower. A still lower one isn't ruled out.", "Only the nearest neighbours are listed, so longer bonds may be left out."], "caution": "Some of these results are doubtful; see the notes after them.", "structure": {"cell": {"a": 7.66, "c": 8.54}, "sites": [["Ba", "2a", 0, 0, 0], ["Ba", "2c", 0, 0.5, 0.0287], ["Ge", "4e", 0.1666, 0.5, 0.6174], ["Ge", "4e", 0.3321, 0.5, 0.369], ["P", "8f", 0.2349, 0.2503, 0.7588]], "relaxed_in": "r²SCAN", "starting_structure": "a measured one from the Crystallography Open Database"}, "values": {"host_band_gap_eV": 1.25, "stable_charges": [0, -1, -2], "transition_levels": [{"charges": "0/-1", "above_valence_band_eV": 0.01, "below_conduction_band_eV": 1.24, "kind": "shallow acceptor"}, {"charges": "-1/-2", "above_valence_band_eV": 0.05, "below_conduction_band_eV": 1.2, "kind": "shallow acceptor"}], "formation_energy_with_fermi_level_at_valence_band_top_eV": {"0": 1.93, "-1": 1.95, "-2": 2.0}, "formation_energy_with_fermi_level_in_mid_gap_eV": 0.75, "growth_for_these_energies": {"favours_the_defect": "most", "chemical_potentials_from_elements_at_0_K_eV": {"Ba": -2.75}, "in_equilibrium_with": ["elemental Ge", "solid BaP₃ from the Materials Project"]}, "opposite_growth": {"chemical_potentials_from_elements_at_0_K_eV": {"Ba": -2.12}, "in_equilibrium_with": ["elemental Ge", "solid Ba₂GeP₂ from the Materials Project"], "adds_to_formation_energy_eV": 0.62}}, "ground_state": {"method": "r²SCAN", "program": "our DFT code", "energy_above_hull_meV_per_atom": 0, "magnetic_order": "none"}, "notes_on_the_results": {"notes": ["Charges from +2 to −4 were calculated, in a supercell of 60 atoms whose images lie 10.8 Å apart. There, at one mean-value k-point, away from Γ, VASP relaxed 28 defect structures with PBEsol, and then, with r²SCAN, the best at each charge that the defect held. A relaxation stops, often at its first step in the second functional, once it is predicted to gain under 4 meV more in the first or 8 meV in the second, and that gain is counted. One that runs out of steps may have up to 50 meV left. The size correction (after Kumagai and Oba) uses a static permittivity of 16.9 to 19.1 by axis. Of two sites it is on the one that is lowest at a charge of −2, by 0.43 eV in PBEsol. Its other charges were started only there, and on another site its levels may differ.", "Aligned by the mean electrostatic potential, HSE06's valence-band top lies 0.25 eV below r²SCAN's, and its conduction-band bottom 0.20 eV above r²SCAN's, whose gap is 0.80 eV with the supercell's settings. Unless it is said below, a deep level stays put while those edges move, so its depth changes by that edge's shift.", "The level (0/−1) is shallow: no deeper state of its hole was found by a search that began in PBEsol, and a hydrogen-like model with a calculated band mass of 0.34 free-electron masses binds it by roughly 0.014 eV. The level (−1/−2) is shallow: no deeper state of its hole was found by a search that began in PBEsol, and a hydrogen-like model with a calculated band mass of 0.34 free-electron masses binds it by roughly 0.054 eV.", "At a charge of −2, its 8 nearest P (at first 3.34 to 3.43 Å away) move about 0.05 Å outwards, and its 2 nearest Ba (at first 3.84 Å away) move about 0.4 Å inwards.", "At a charge of 0 it or the atoms near it can rearrange, but the best such structure that was found misses being stable by 0.43 eV where it comes nearest: one P atom nearby moves 3.9 Å, into the empty site, and then has 2 P at 2.23 Å.", "These numbers aren't settled, and are only for information. With the Fermi level at the valence-band top, the formation energy came out at 2.60 eV at a charge of +2.", "With the Fermi level at the valence-band top, the formation energy is 2.34 eV at a charge of +1. By these runs that charge is never stable, and in a larger cell the defect may not keep it.", "With the Fermi level less than 0.25 eV below the conduction-band bottom its energy is below zero, so it would form until it had pushed the Fermi level back.", "The remaining notes are on the crystal's structure and ground state.", "At its size, the gap in r²SCAN is typically 20 to 40% too narrow, by our tests, and can be under half the real one."]}, "run_times": {"this_property": ["Our DFT code, r²SCAN single point (20 atoms, 3×3×3 k-mesh): 14 s on 4 vCPUs (AMD EPYC).", "Our DFT code, HSE06 single point with band energies (20 atoms, 32 k-points, bands at 2 k-points): 2.1 min on 32 vCPUs (AMD EPYC).", "Our DFT code, r²SCAN single point with band energies (20 atoms, 54 k-points, bands at 4 k-points): 35 s on 4 vCPUs (AMD EPYC).", "Our DFT code, r²SCAN DFPT Γ-point phonons, permittivity and Born charges with their ground state (20 atoms, 48 k-points, 192-point k-mesh for the density and further k-points of its own for the field's response): 12 min on 4 vCPUs (Intel Xeon 6975P-C).", "pydefect, finite-size charge corrections, 21 runs: 2 to 4 s each on 4 vCPUs, summing to 48 s.", "Its runs, timed or not, include those on the perfect crystal, and any on an element, but not those behind its hull of competing phases."]}}